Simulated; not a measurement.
{"formula": "La3Fe2Ge7", "space_group": "Cmmm", "property": "orbital make-up of the electronic states", "method": {"name": "r²SCAN, with Löwdin's projections of the states", "program": "our DFT code", "known_error": "In our tests on 61 crystals, our DFT code and VASP agreed within 0.05 eV on a centre and 1 point on a share nine times in ten, but another choice of orbitals often changes a share by 10 to 60% of itself, and typically moves a centre by 0.1 eV, or by 0.3 for an early metal's d and 0.7 for a metal's p."}, "notes": ["Our DFT code projects the states on free atoms' orbitals, made orthogonal by Löwdin's method, and our own script averages over energy, so counts and shares are approximate.", "A shell's centre is the mean energy of the middle 80% of its filled states, over all its element's atoms, and its marks are the means around their 10% and 90% points. Its count includes its share of the bonds, so a formally empty shell has one too.", "Energies are from the Fermi level, and states are counted down to −12 eV, or −17 for La 5d, Ge 4s and Ge 4p. A shell may have gaps between its marks, so its centre is a mean and needn't be a level. Weight in a distant band can pull a mark far out, and the centre too.", "Densities of states are of both spins, and are converged to about 5%, except beside narrow peaks and in dips. Those at the Fermi level are averaged over about 0.1 eV, so beside a steep edge they take in its tail.", "The rest of the states lies in shells that aren't named, such as most elements' outer s, or in no orbital, as between the atoms. Most metals' empty p shells aren't projected on, so their neighbours' counts and shares take in part of that weight.", "The d shell of La is wide enough to take in part of the neighbours' states, so its weight in the filled states and at the Fermi level can be too high.", "The f shell of La is empty in the free atom, so its count is mixed in from other states, and its weight in the filled states and at the Fermi level depends much on the projection.", "The remaining notes are on the crystal's structure and ground state.", "r²SCAN puts the magnetic metals Cr, Fe and Co too low in energy beside many of their compounds, so one that has been made can seem unstable, most of all where that element is among its competing phases.", "A non-collinear magnetic order, of which none was calculated, may be lower.", "r²SCAN can give a metal moments that are too large, or that the real one lacks, and can choose the wrong order."], "values": {"filled_shells": {"La 5d": {"electrons_per_atom": 2.3, "centre_eV": -2.9, "lower_mark_eV": -8.6, "upper_mark_eV": -0.6}, "La 4f": {"electrons_per_atom": 0.2, "centre_eV": -1.66, "lower_mark_eV": -5.6, "upper_mark_eV": -0.2}, "Fe 3d": {"electrons_per_atom": 6.8, "centre_eV": -2.55, "lower_mark_eV": -4.1, "upper_mark_eV": -0.7}, "Ge 4s": {"electrons_per_atom": 1.4, "centre_eV": -8.47, "lower_mark_eV": -10.3, "upper_mark_eV": -4.5}, "Ge 4p": {"electrons_per_atom": 2.7, "centre_eV": -2.82, "lower_mark_eV": -6.9, "upper_mark_eV": -0.9}}, "states_at_the_fermi_level_per_eV_per_atom": 0.5, "mean_states_per_eV_per_atom_in_ranges_from_the_fermi_level": {"−1.5 to 0 eV": 0.59, "−0.3 to 0 eV": 0.42, "0 to 0.3 eV": 0.61, "0 to 1.5 eV": 0.54}, "shares_at_the_fermi_level_percent": {"Ge 4p": 35, "Fe 3d": 30, "La 5d": 20, "Ge 4s": 6, "La 4f": 5, "the rest": 4}, "states_at_the_fermi_level_per_eV_per_atom_of_its_element": {"La 5d": 0.41, "La 4f": 0.098, "Fe 3d": 0.89, "Ge 4s": 0.05, "Ge 4p": 0.3}}, "structure": {"cell": {"a": 4.342, "b": 25.861, "c": 4.418}, "sites": [["La", "2a", 0, 0, 0], ["La", "4j", 0, 0.3162, 0.5], ["Fe", "4i", 0, 0.1273, 0], ["Ge", "2c", 0.5, 0, 0.5], ["Ge", "4i", 0, 0.2202, 0], ["Ge", "4i", 0, 0.4112, 0], ["Ge", "4j", 0, 0.0893, 0.5]], "relaxed_in": "r²SCAN", "starting_structure": "a calculated one from the Alexandria database"}, "ground_state": {"method": "r²SCAN", "program": "our DFT code", "energy_above_hull_meV_per_atom": 62, "magnetic_order": "antiferromagnetic"}, "notes_on_the_results": {"notes": ["Within 1.5 eV of the Fermi level the density of states, per eV and atom and averaged over about 0.1 eV, is highest (0.79) at −1.30 eV. Within 1.5 eV of the Fermi level it is lowest (0.41) at −0.15 eV."]}, "run_times": {"this_property": ["Our DFT code, r²SCAN single point with density of states (24 atoms, 96 k-points, 600-point k-mesh for the density of states, spin-polarised): 8.8 min on 16 vCPUs (AMD EPYC)."]}}